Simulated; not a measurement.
{"formula": "Na2Mg(CO3)2", "space_group": "R-3", "property": "surface energy and band edges", "of": {"face": "(0 1 -1 2)", "termination": "O, with Na at 0.27 Å beneath it as cut"}, "method": {"name": "r²SCAN on a slab, with HSE06 for the band edges that are marked so", "program": "dft", "known_error": "In our tests on ten faces, ionisation energies were on average 0.4 eV off in HSE06 and 0.8 in r²SCAN, and up to 1.1 and 1.7 too low (MgO), and seven faces' affinities 0.3 and 0.4 eV off on average, and up to 0.9 and 1.2; the surface energy is untested."}, "notes": ["The band edges are the crystal's own, and leave out the face's states in the gap.", "The cut breaks 13.3 Na–O (2.32 to 2.55 Å) and 6.6 Mg–O (2.07 Å) bonds per nm², for the two new faces together.", "The slab is bare and stoichiometric. A learned potential (PET-OMat) chose its cut and starting positions, from which r²SCAN relaxed it, with its middle held. A reconstruction may have been missed.", "The remaining notes are on the crystal's structure and ground state.", "The gap in r²SCAN is typically 20 to 30% too narrow, by our tests."], "structure": {"cell": {"a": 4.929, "c": 16.25}, "sites": [["Na", "6c", 0, 0, 0.1979], ["Mg", "3a", 0, 0, 0], ["C", "6c", 0, 0, 0.4097], ["O", "18f", 0.0432, 0.451, 0.2556]], "relaxed_in": "r²SCAN", "starting_structure": "a measured one from the Crystallography Open Database", "slab": {"atoms": 55, "thickness_A": 18.9, "surface_cell": {"a": 4.93, "b": 6.12, "gamma": 90.0}}}, "values": {"surface_energy_J_per_m2": 0.64, "ionisation_energy_eV": 6.27, "electron_affinity_eV": 0.99, "ionisation_energy_hse06_eV": 7.21, "electron_affinity_hse06_eV": 0.62, "gap_at_face_eV": 4.76, "filled_surface_states_above_valence_top_eV": 0.52, "tensile_surface_stress_averaged_over_directions_N_per_m": 1.2, "outer_atoms_move_out_from_slab_middle_A": {"O": 0.09}}, "ground_state": {"method": "r²SCAN", "program": "dft", "energy_above_hull_meV_per_atom": 0, "magnetic_order": "none"}, "run_times": {"this_property": ["The learned potential PET-OMat, first guess at the structure, which DFT may not use (11 atoms): 13 s on 4 vCPUs (Intel Xeon).", "The learned potential PET-OMat, screening and relaxations of candidate slabs, 3 runs (at most 128 atoms): from 2.2 min (1 face) to 10 min (13 faces) on 16 vCPUs (AMD EPYC), summing to 15 min.", "r²SCAN relaxation in a fixed cell (22 atoms, 16 k-points, cell with vacuum, 5 steps): 13 s on 4 vCPUs (Intel Xeon 6975P-C).", "r²SCAN relaxation in a fixed cell, 5 runs (cell with vacuum): from 9 s (33 atoms, 16 k-points, 3 steps) to 37 s (66 atoms, 8 k-points, 7 steps) on 16 vCPUs (AMD EPYC), summing to 98 s.", "r²SCAN single point, 7 runs: from 4 s (11 atoms, 5×5×5 k-mesh) to 17 s (33 atoms, 6 k-points, cell with vacuum) on 4 vCPUs, summing to 79 s.", "r²SCAN single point, 5 runs (cell with vacuum): from 8 s (44 atoms, 6 k-points) to 22 s (66 atoms, 15 k-points) on 16 vCPUs (AMD EPYC), summing to 74 s.", "r²SCAN single point with band energies, 3 runs (cell with vacuum): from 12 s (33 atoms, 25 k-points, bands at 14 k-points) to 35 s (55 atoms, 20 k-points, bands at 29 k-points) on 16 vCPUs (AMD EPYC), summing to 75 s.", "r²SCAN single point with band energies, 2 runs (11 atoms, bands at 1 k-point): 6 s (4×4×4 k-mesh) and 6 s (81 k-points) on 4 vCPUs (AMD EPYC).", "HSE06 single point (11 atoms, 4×4×4 k-mesh): 7 s on 16 vCPUs (AMD EPYC).", "HSE06 single point, 3 runs (cell with vacuum): from 10 s (22 atoms, 9 k-points) to 45 s (44 atoms, 6 k-points) on 16 vCPUs (AMD EPYC), summing to 75 s.", "Together these used 5.6 vCPU-hours.", "These runs were for 3 cuts of its faces together."]}}